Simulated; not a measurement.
{"formula": "NaCeSn2Br8", "space_group": "P2/m", "property": "electric field gradients and quadrupole couplings", "method": {"name": "r²SCAN+U (U = 1 eV on Ce)", "program": "dft", "known_error": "In our tests on 74 crystals, none a known magnet or with a U, 83 quadrupole couplings lay typically 10% from the measured ones, but small ones can be far off, and in four salts with nearly degenerate d orbitals Fe's Mössbauer splittings were mostly 1.6 to 3 times too large."}, "notes": ["The gradients are for atoms at rest. Vzz is the tensor's principal value of largest size. A coupling is the size of eQVzz/h, for the isotope's tabulated quadrupole moment Q (Stone, IAEA, INDC(NDS)-0833, 2021). A site's number counts its element's sites in the structure's order.", "Spin–orbit coupling is left out, which can move the gradients at and beside Ce and Sn. In our tests it moved some heavy elements' by next to nothing, and Bi's in Bi₂Se₃ by over half.", "The gradients are those of the magnetic state, whose order, uneven filling of the orbitals or slight distortion can give a site a gradient or an asymmetry that the structure's symmetry forbids. Where it makes a site's atoms differ, the largest is given. An NQR line leaves out the hyperfine field of that order, which would split it.", "The remaining notes are on the crystal's structure and ground state.", "In our tests on UO₂, CeO₂ and CeF₃, the gap in r²SCAN+U was about 1 to 3 eV too narrow (against the measured gaps in Chen and Kaltsoyannis, J. Phys. Chem. C 126, 11426, 2022; Lukens et al., Chemical Science, 2023; and Itoh et al., Journal of Luminescence, 2009).", "r²SCAN+U can choose the wrong magnetic order, or give one to a crystal that really has none."], "caution": "The crystal's structure or ground state is in some doubt; see the notes after the results.", "values": {"sites": {"Na": {"Vzz_1e21_V_per_m2": 0.45, "asymmetry": 0.3, "isotope": "23Na", "quadrupole_coupling_size_MHz": 1.14, "highest_NQR_line_MHz": 0.578}, "Ce": {"Vzz_1e21_V_per_m2": null}, "Sn": {"Vzz_1e21_V_per_m2": -3.48, "asymmetry": 0.59}, "Br1": {"Vzz_1e21_V_per_m2": -20.1, "asymmetry": 0.03, "Vzz_axis": "at 88° to its shortest bond (to Sn)", "isotope": "79Br", "quadrupole_coupling_size_MHz": 150, "highest_NQR_line_MHz": 75.1}, "Br2": {"Vzz_1e21_V_per_m2": -13.3, "asymmetry": 0.46, "Vzz_axis": "at 79° to its shortest bond (to Ce)", "isotope": "79Br", "quadrupole_coupling_size_MHz": 99.5, "highest_NQR_line_MHz": 51.5}, "Br3": {"Vzz_1e21_V_per_m2": 14.4, "asymmetry": 0.69, "Vzz_axis": "towards a neighbouring Sn", "isotope": "79Br", "quadrupole_coupling_size_MHz": 107, "highest_NQR_line_MHz": 57.6}}}, "structure": {"cell": {"a": 6.77, "b": 8.775, "c": 7.144, "beta": 91.1}, "sites": [["Na", "1a", 0, 0, 0], ["Ce", "1b", 0, 0.5, 0], ["Sn", "2l", 0.5, 0.2395, 0.5], ["Br", "2m", 0.2645, 0, 0.6528], ["Br", "2n", 0.2407, 0.5, 0.665], ["Br", "4o", 0.2423, 0.2511, 0.1541]], "relaxed_in": "r²SCAN+U (U = 1 eV on Ce)", "starting_structure": "a calculated one from the Alexandria database"}, "ground_state": {"method": "r²SCAN+U", "program": "dft", "energy_above_hull_meV_per_atom": 35, "magnetic_order": "ferromagnetic", "kind_of_order_is_decided_in_this_method": false}, "notes_on_the_results": {"notes": ["In 10²¹ V/m², Vzz comes out as +2.39 (asymmetry 0.62) at Ce. That isn't given as a value, since the f shell may be partly filled, and this calculation can't be relied on for which of its orbitals are filled.", "By Löwdin's projections, Br1's p orbital along the axis of Vzz holds 1.94 electrons, and the two across it 1.73 each on average; Br2's p orbital along the axis of Vzz holds 1.90 electrons, and the two across it 1.75 each on average; Br3's p orbital along the axis of Vzz holds 1.71 electrons, and the two across it 1.88 each on average. These counts move charge from anions to cations, so they compare only between sites with like neighbours, and to about 0.03 electron. In our tests such counts followed large changes of a gradient, but not always those of about 10%.", "The remaining notes are on the crystal's structure and ground state.", "The magnetic order is undecided, since the lowest states are too close to rank with confidence.", "The electrons with a U may settle in several states, and this is the lowest that a search found in this cell."]}, "run_times": {"this_property": ["r²SCAN+U single point with electric field gradients (12 atoms, 108 k-points, spin-polarised): 53 s on 16 vCPUs (Intel Xeon).", "r²SCAN+U single point (12 atoms, 108 k-points, spin-polarised): 59 s on 16 vCPUs (Intel Xeon).", "Together these used 30 vCPU-minutes."]}}